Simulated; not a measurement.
{"title": "Dissociative adsorption, on bare AlN(10-10): H₂ dissociates at a bond to H", "sort": "dissociative adsorption", "process": "Steps of this sort occur in chemical vapour and atomic layer deposition. These molecules and this surface are one of many combinations that were calculated for comparison, and need not be a working process.", "equation": "H₂ → H* + H*", "notation": "A star marks what is bound to the surface.", "surface": "bare AlN(10-10)", "molecules": ["H₂, hydrogen"], "series": [{"series": "on several surfaces: H₂ dissociates at a bond to H", "what_changes": "the surface", "here": "bare AlN(10-10)"}, {"series": "on bare AlN(10-10): HY dissociates at a bond to H", "what_changes": "the molecule HY", "here": "H₂"}], "method": {"slab": "The slab was cut from the bulk crystal, with 4 bilayers and a bare, relaxed back. The lowest 2 are held. The cell has r²SCAN+rVV10's own lattice constants. For this record DFT relaxed all but the 48 held atoms of the slab's 96 (Al₄₈N₄₈), in a periodic cell of 10.56 by 9.95 Å at 118° (0.93 nm²) that is 22.5 Å high.", "dft": "Plane-wave PAW DFT in our DFT code, with a cutoff of 510 eV (around which the plane waves fade out), the Γ point alone, Gaussian smearing of 0.01 eV and a dipole correction. Each gas is one molecule in a box, at the same cutoff. Structures were converged on r²SCAN+rVV10's own forces, to 0.03 eV/Å unless a doubt says otherwise, by our optimiser, in which a learned potential only chooses the next point. Each energy is then a single point with a search for lower electronic states, magnetic ones included. The values in HSE06-D3(BJ), rev-vdW-DF2, RPBE and ωB97M-V are such single points on r²SCAN+rVV10's structures, and not those methods' own minima or saddles. RPBE has no dispersion term, so can put a state that dispersion binds, as it does a large adsorbed molecule, far too high.", "search": "Paths were searched with the potential PET-MAD (PET-MAD-S 1.6, learned from r²SCAN without spin), with D3(BJ) added. From 3 choices of reacting atoms it relaxed 189 poses with the bonds half made, tried to climb from 3 of them to saddles, and drove the bonds from 20 other starts, and found 19 paths, repeats included. The choices were of these sorts: with the molecule's H brought to an N atom bonded to three Al, and its H to an Al atom bonded to three N, across the bond between those; with the molecule's H brought to an N atom bonded to three Al, and its H to an Al atom bonded to three N; with the molecule's H brought to an N atom bonded to four Al, and its H to an Al atom bonded to three N, across the bond between those. A second learned potential made 121 further searches for saddles and relaxed 200 poses of the adsorbed gas. 4 of the lowest paths were then tried in DFT. The record gives one that runs downhill from the gas if there is one, and otherwise the lowest, preferring those without side reactions. Each saddle has a negative curvature in DFT, and was followed down on both sides. A lower path, or another reaction altogether, may exist. Any barrier between the gas and the path's start wasn't searched for in DFT.", "zero_point_terms": "They are harmonic, from the vibrations of 10 atoms at and around the reacting bonds, with all the others held. Each is for r²SCAN+rVV10's own states, and needn't suit a method whose value is between others.", "warnings": "The optimiser's points go through the program's interface for dynamics, which can warn of a trajectory's energy whenever the search jumps to an unrelated structure. A real change of electronic state at a given structure shows against its single point, and is then listed as a doubt."}, "known_errors": ["This sort of step missed our check against measurements. Against 2 measured activation energies of water's and methanol's sticking on Si(001), with zero-point terms added, r²SCAN+rVV10 was off by 0.45 eV on average (123% of their mean size), and too low in each. On the same structures the error was 0.27 eV (74%) in HSE06-D3(BJ), 0.33 eV (92%) in rev-vdW-DF2, 0.15 eV (40%) in RPBE. An apparent activation energy of sticking is only a rough measure of the saddle's energy from the gas. No precursor was checked.", "In 97 random steps of this kind, searched with one potential, a second search with twice the tries found a path more than 0.1 eV lower, or one with no barrier, in 16, where barriers averaged 0.9 eV. Three slower ones hadn't ended, and neither search can find a mechanism that wasn't among its routes.", "On our structures, mostly of non-metals, VASP's single points repeated 133 of r²SCAN+rVV10's barriers to 0.008 eV on average (1% of their mean size), and 159 reaction energies to 0.012 eV (1%). A finer k-mesh moved such values by under 0.01 eV on average (under 1%), and by 0.17 eV at most.", "Energies are electronic ones, extrapolated to no smearing, with no zero-point, thermal or entropy terms and no spin–orbit coupling. They hold for this slab and coverage, and the slab's size wasn't varied for this case."], "reacting_bonds": {"site_and_mechanism": "with the molecule's H brought to an N atom bonded to three Al, and its H to an Al atom bonded to three N", "bonds_to_form": ["H98–N93", "H97–Al88"], "bonds_to_break": ["H98–H97"]}, "outcome": "One saddle was found on the path.", "values": [{"quantity": "barrier", "definition": "The energy of the saddle less that of the path's start.", "eV": {"r²SCAN+rVV10": 0.02, "HSE06-D3(BJ)": 0.03, "rev-vdW-DF2": 0.02, "RPBE": 0.05, "ωB97M-V": 0.12}, "agreement": "The slab's 4 methods with dispersion span 0.10 eV.", "zero_point_term_to_add_eV": {"r²SCAN+rVV10": -0.01}}, {"quantity": "saddle's energy from the gas", "definition": "The energy of the saddle less that of the reactants apart. It's negative where the saddle lies below the gas's level.", "eV": {"r²SCAN+rVV10": -0.26, "HSE06-D3(BJ)": -0.29, "rev-vdW-DF2": -0.2, "RPBE": -0.01, "ωB97M-V": -0.15}, "agreement": "The slab's 4 methods with dispersion agree on the sign, and span 0.14 eV, or 54% of r²SCAN+rVV10's value.", "zero_point_term_to_add_eV": {"r²SCAN+rVV10": 0.13}}, {"quantity": "reverse barrier", "definition": "The energy of the saddle less that of the path's end.", "eV": {"r²SCAN+rVV10": 1.11, "HSE06-D3(BJ)": 1.17, "rev-vdW-DF2": 1.05, "RPBE": 1.09, "ωB97M-V": 1.25}, "agreement": "The slab's 4 methods with dispersion span 0.20 eV, or 18% of r²SCAN+rVV10's value.", "zero_point_term_to_add_eV": {"r²SCAN+rVV10": -0.08}}, {"quantity": "adsorption energy", "definition": "The energy of the path's start less that of the reactants apart. It's negative where the gas binds, before it reacts. Only places near the reacting sites were searched.", "eV": {"r²SCAN+rVV10": -0.28, "HSE06-D3(BJ)": -0.32, "rev-vdW-DF2": -0.22, "RPBE": -0.06, "ωB97M-V": -0.27}, "agreement": "The slab's 4 methods with dispersion agree on the sign, and span 0.10 eV, or 36% of r²SCAN+rVV10's value. RPBE, without dispersion, has the same sign as r²SCAN+rVV10.", "zero_point_term_to_add_eV": {"r²SCAN+rVV10": 0.13}}, {"quantity": "reaction energy", "definition": "The energy of the path's end less that of the reactants apart. It's negative where the step releases energy. The product is the minimum in which this path ends, and may not be the lowest.", "eV": {"r²SCAN+rVV10": -1.37, "HSE06-D3(BJ)": -1.46, "rev-vdW-DF2": -1.25, "RPBE": -1.1, "ωB97M-V": -1.4}, "agreement": "The slab's 4 methods with dispersion agree on the sign, and span 0.21 eV, or 15% of r²SCAN+rVV10's value. RPBE, without dispersion, has the same sign as r²SCAN+rVV10.", "zero_point_term_to_add_eV": {"r²SCAN+rVV10": 0.2}}, {"quantity": "reaction energy to the lowest product found", "definition": "The same equation's energy, to the lowest product of a separate search over sites and conformers, which a learned potential proposed and DFT relaxed. No path to that product was calculated. This case's series take this value. Its route or site, before it relaxed: with the molecule's H brought to an N atom bonded to three Al, and its H to an Al atom bonded to three N, across the bond between those. In it Al87 is bonded to H97, N83, N81 and N93; N93 is bonded to H98, Al78, Al76 and Al87; H97 is bonded to Al87; H98 is bonded to N93.", "eV": {"r²SCAN+rVV10": -1.7, "HSE06-D3(BJ)": -1.81, "rev-vdW-DF2": -1.56, "RPBE": -1.41, "ωB97M-V": -1.75}, "agreement": "The slab's 4 methods with dispersion agree on the sign, and span 0.25 eV, or 15% of r²SCAN+rVV10's value. RPBE, without dispersion, has the same sign as r²SCAN+rVV10."}], "rate_constants": {"about": "log₁₀ of rates in s⁻¹ over one saddle at one site, by harmonic transition-state theory. Each takes its method's energies, and r²SCAN+rVV10's quantum vibrations of the atoms that the zero-point terms cover, with those under 50 cm⁻¹ raised to that. The spread is that of the methods with dispersion. It isn't the whole error, since tunnelling, other paths, anharmonic motion and the other atoms' entropy are left out. None is given where a barrier is too low for the theory, or from a molecule that the method binds by under 3kT. They haven't been checked against measurements, and aren't rates of growth or etching.", "tables": [{"of": "From the gas over the saddle. It's for a free site and an ideal gas at 1 Torr, and holds while adsorbed molecules mostly desorb again. None is given where they would mostly fill the site.", "rates": [{"celsius": 100, "log10_per_second": {"r²SCAN+rVV10": null, "HSE06-D3(BJ)": null, "rev-vdW-DF2": 5.5, "RPBE": 2.9, "ωB97M-V": 4.8}}, {"celsius": 200, "log10_per_second": {"r²SCAN+rVV10": null, "HSE06-D3(BJ)": null, "rev-vdW-DF2": 5.0, "RPBE": 3.0, "ωB97M-V": 4.5}}, {"celsius": 300, "log10_per_second": {"r²SCAN+rVV10": 5.3, "HSE06-D3(BJ)": null, "rev-vdW-DF2": 4.8, "RPBE": 3.1, "ωB97M-V": 4.3}}, {"celsius": 400, "log10_per_second": {"r²SCAN+rVV10": 5.0, "HSE06-D3(BJ)": 5.2, "rev-vdW-DF2": 4.6, "RPBE": 3.2, "ωB97M-V": 4.2}, "spread_in_decades": 1.0}]}, {"of": "From the path's start over the saddle. The molecule can desorb instead, so this doesn't rank gases by how readily they react.", "rates": [{"celsius": 100, "log10_per_second": {"r²SCAN+rVV10": null, "HSE06-D3(BJ)": null, "rev-vdW-DF2": null, "RPBE": null, "ωB97M-V": 10.9}}, {"celsius": 200, "log10_per_second": {"r²SCAN+rVV10": null, "HSE06-D3(BJ)": null, "rev-vdW-DF2": null, "RPBE": null, "ωB97M-V": 11.1}}]}, {"of": "Backwards from the path's end over the saddle.", "rates": [{"celsius": 100, "log10_per_second": {"r²SCAN+rVV10": -1.3, "HSE06-D3(BJ)": -2.1, "rev-vdW-DF2": -0.5, "RPBE": -1.0, "ωB97M-V": -3.2}, "spread_in_decades": 2.7}, {"celsius": 200, "log10_per_second": {"r²SCAN+rVV10": 1.7, "HSE06-D3(BJ)": 1.1, "rev-vdW-DF2": 2.4, "RPBE": 2.0, "ωB97M-V": 0.2}, "spread_in_decades": 2.2}, {"celsius": 300, "log10_per_second": {"r²SCAN+rVV10": 3.7, "HSE06-D3(BJ)": 3.2, "rev-vdW-DF2": 4.2, "RPBE": 3.9, "ωB97M-V": 2.4}, "spread_in_decades": 1.8}, {"celsius": 400, "log10_per_second": {"r²SCAN+rVV10": 5.1, "HSE06-D3(BJ)": 4.6, "rev-vdW-DF2": 5.5, "RPBE": 5.2, "ωB97M-V": 4.0}, "spread_in_decades": 1.5}]}]}, "notes": ["In the potential, 7 of the 19 paths that were found reached the product with no saddle."], "states": {"about": "All of these are r²SCAN+rVV10's, unless a key names another method. An atom's number is its place in the cell, and a bonded neighbour is any atom within about 1.3 times the sum of the covalent radii, which at a saddle can be a mere contact. Energies count from the surface before the step, with any arriving gas far away. An imaginary wavenumber is from DFT's curvature along a direction that the optimiser's model gave, so its size is a lower limit. Stiff vibrations are the harmonic ones above 1300 cm⁻¹, of the atoms around the reacting bonds alone. A slab's gap and edges are those of the whole thin slab at its k-points, surface states and underside included, so they aren't the material's own. Where a molecule has no bound empty level, its LUMO is a state of its box. The dipole is the whole cell's, and is positive where its positive end is on top.", "in_order": [{"state": "the surface before the step", "is": "a minimum", "bonded_neighbours_Å": {"Al88": "N94 1.76, N82 1.83, N84 1.83", "N93": "Al87 1.76, Al76 1.83, Al78 1.83"}, "bader_charges_e": {"Al88": 2.43, "N93": -2.42}, "gap_eV": {"r²SCAN+rVV10": 3.15, "HSE06-D3(BJ)": 3.91}, "band_edges_from_the_vacuum_eV": {"r²SCAN+rVV10": {"highest_filled": -5.82, "lowest_empty": -2.67}, "HSE06-D3(BJ)": {"highest_filled": -6.32, "lowest_empty": -2.42}}, "dipole_e_Å": 0.0}, {"state": "the arriving gas", "is": "a molecule of H₂", "lengths_Å": {"H98–H97": 0.74}, "stiff_vibrations_per_cm": [4432], "bonded_neighbours_Å": {"H97": "H98 0.74", "H98": "H97 0.74"}, "bader_charges_e": {"H97": 0.0, "H98": 0.0}, "homo_lumo_gap_eV": {"r²SCAN+rVV10": 10.91, "HSE06-D3(BJ)": 11.49}}, {"state": "the path's start", "is": "a minimum", "energy_eV": -0.28, "lengths_Å": {"H98–N93": 2.29, "H97–Al88": 2.07, "H98–H97": 0.77}, "stiff_vibrations_per_cm": [3886], "bonded_neighbours_Å": {"Al88": "N94 1.77, N82 1.85, N84 1.85", "N93": "Al87 1.77, Al78 1.84, Al76 1.84", "H97": "H98 0.77", "H98": "H97 0.77"}, "bader_charges_e": {"Al88": 2.47, "N93": -2.41, "H97": -0.13, "H98": 0.09, "sum over the atoms from the gas": -0.05}, "gap_eV": {"r²SCAN+rVV10": 3.17, "HSE06-D3(BJ)": 3.92}, "dipole_e_Å": 0.1}, {"state": "the saddle", "is": "a saddle", "energy_eV": -0.26, "lengths_Å": {"H98–N93": 1.73, "H97–Al88": 1.9, "H98–H97": 0.84}, "angles_deg": {"H97–H98–N93": 170, "H98–H97–Al88": 95}, "imaginary_wavenumber_per_cm": 301, "stiff_vibrations_per_cm": [1314, 2811], "bonded_neighbours_Å": {"Al88": "N94 1.78, N84 1.86, N82 1.86, H97 1.90", "N93": "Al87 1.78, Al78 1.86, Al76 1.86", "H97": "H98 0.84, Al88 1.90", "H98": "H97 0.84"}, "bader_charges_e": {"Al88": 2.46, "N93": -2.34, "H97": -0.37, "H98": 0.24, "sum over the atoms from the gas": -0.12}, "gap_eV": {"r²SCAN+rVV10": 3.05, "HSE06-D3(BJ)": 3.8}, "dipole_e_Å": 0.04}, {"state": "the path's end", "is": "a minimum", "energy_eV": -1.37, "lengths_Å": {"H98–N93": 1.02, "H97–Al88": 1.62, "H98–H97": 2.29}, "stiff_vibrations_per_cm": [1772, 3418], "bonded_neighbours_Å": {"Al88": "H97 1.62, N94 1.83, N82 1.95, N84 1.95", "N93": "H98 1.02, Al87 1.85, Al78 1.93, Al76 1.93", "H97": "Al88 1.62", "H98": "N93 1.02"}, "bader_charges_e": {"Al88": 2.45, "N93": -2.08, "H97": -0.78, "H98": 0.4, "sum over the atoms from the gas": -0.38}, "gap_eV": {"r²SCAN+rVV10": 2.65, "HSE06-D3(BJ)": 3.37}, "dipole_e_Å": -0.09}]}, "structures": {"about": "Positions in Å of the reacting groups and the atoms that hold them, with the vacuum along +z. The slab is periodic in its plane, so two bonded atoms may be printed a cell apart. The minima and saddles are r²SCAN+rVV10's.", "the path's start": "Al76 2.74 1.45 14.08; Al78 5.49 2.92 14.08; N82 1.85 3.13 14.01; N84 4.59 4.58 14.01; Al87 5.21 0.13 14.65; Al88 2.88 4.49 14.71; N93 4.39 1.67 14.87; N94 2.05 6.05 14.87; H97 3.22 3.85 16.66; H98 3.55 3.24 16.32", "the saddle": "Al76 2.72 1.45 14.06; Al78 5.50 2.93 14.06; N82 1.85 3.12 14.01; N84 4.59 4.58 14.01; Al87 5.21 0.13 14.66; Al88 2.89 4.46 14.78; N93 4.37 1.70 14.88; N94 2.06 6.03 14.87; H97 3.39 3.54 16.37; H98 3.74 2.89 15.96", "the path's end": "Al76 2.69 1.46 14.06; Al78 5.50 2.97 14.06; N82 1.87 3.15 14.02; N84 4.56 4.58 14.02; Al87 5.29 -0.02 14.65; Al88 2.88 4.50 15.00; N93 4.43 1.60 14.89; N94 2.02 6.11 14.84; H97 3.21 3.87 16.45; H98 4.25 1.93 15.84"}, "run_times": ["search for the step's paths with the learned potential PET-MAD and D3(BJ) (98 atoms): 1,676 s on 16 vCPUs (AMD EPYC).", "first guesses at the step's saddles with the learned potential PET-MAD and D3(BJ) (98 atoms): 193 s on 16 vCPUs (AMD EPYC).", "searches for saddles and their ends with a learned potential, and not DFT, 3 runs (98 atoms): 3 to 161 s each on one shared H100.", "turning groups about their bonds, with no energies: 1 s on 4 vCPUs (AMD EPYC).", "relaxations with a learned potential, and not DFT, 2 runs (98 atoms): 19 to 51 s each on one shared H100.", "checks of the proposed structures with the learned potential PET-MAD and D3(BJ), 2 runs (98 atoms): 14 to 41 s each on 8 vCPUs (Intel Xeon).", "r²SCAN+rVV10 relaxation in our DFT code, with the learned potential PET-MAD choosing the steps, 5 runs (96 to 98 atoms): 30 to 88 s each on 16 vCPUs (Intel Xeon).", "r²SCAN+rVV10 single point in our DFT code, with a search for lower electronic states, 8 runs (96 to 98 atoms): 26 to 38 s each on 16 vCPUs (AMD EPYC, AMD EPYC 9755, Intel Xeon 6975P-C).", "r²SCAN+rVV10 relaxation of a molecule in our DFT code, with the learned potential PET-MAD choosing the steps (2 atoms): 11 s on 8 vCPUs (AMD EPYC).", "r²SCAN+rVV10 single point of a molecule in our DFT code, with a search for lower electronic states (2 atoms): 13 s on 8 vCPUs (AMD EPYC).", "r²SCAN+rVV10 search for saddles and their ends in our DFT code, with the learned potential PET-MAD choosing the steps (98 atoms): 373 s on 16 vCPUs (Intel Xeon).", "search for the lowest product with the learned potential PET-MAD and D3(BJ) (98 atoms): 217 s on 16 vCPUs (AMD EPYC).", "rev-vdW-DF2 single point in our DFT code, with a search for lower electronic states, 2 runs (96 to 98 atoms): 25 to 36 s each on 16 vCPUs (AMD EPYC, Intel Xeon).", "RPBE single point in our DFT code, with a search for lower electronic states, 2 runs (96 to 98 atoms): 13 to 28 s each on 16 vCPUs (AMD EPYC, Intel Xeon).", "HSE06-D3(BJ) single point in our DFT code, with a search for lower electronic states, 2 runs (96 to 98 atoms): 10 to 12 s each on one H100.", "ωB97M-V single point in our DFT code, with a search for lower electronic states, 2 runs (96 to 98 atoms): 15 to 16 s each on one H100.", "rev-vdW-DF2 single point of a molecule in our DFT code, with a search for lower electronic states (2 atoms): 9 s on 8 vCPUs (AMD EPYC).", "RPBE single point of a molecule in our DFT code, with a search for lower electronic states (2 atoms): 5 s on 8 vCPUs (AMD EPYC).", "HSE06-D3(BJ) single point of a molecule in our DFT code, with a search for lower electronic states (2 atoms): 15 s on 8 vCPUs (AMD EPYC).", "ωB97M-V single point of a molecule in our DFT code, with a search for lower electronic states (2 atoms): 31 s on 8 vCPUs (AMD EPYC).", "rev-vdW-DF2 single points on 3 structures in our DFT code, with a search for lower electronic states (98 atoms): 66 s on 16 vCPUs (AMD EPYC).", "RPBE single points on 3 structures in our DFT code, with a search for lower electronic states (98 atoms): 67 s on 16 vCPUs (Intel Xeon).", "HSE06-D3(BJ) single points on 3 structures in our DFT code, with a search for lower electronic states (98 atoms): 37 s on one H100.", "ωB97M-V single points on 3 structures in our DFT code, with a search for lower electronic states (98 atoms): 48 s on one H100.", "r²SCAN+rVV10 force constants by finite differences in our DFT code, 4 runs (96 to 98 atoms): 189 to 377 s each on 16 vCPUs (AMD EPYC, Intel Xeon, Intel Xeon 6975P-C).", "r²SCAN+rVV10 force constants by finite differences in our DFT code (2 atoms): 19 s on 8 vCPUs (AMD EPYC)."]}